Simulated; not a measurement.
{"formula": "SrNb2O6", "space_group": "P2_1/c", "property": "point defect", "of": {"defect": "Li on Sr's site"}, "method": {"name": "DD-RSH-CAM supercell at one k-point, with the atoms held where r²SCAN left them after a search in PBEsol, and corrected for its size", "program": "VASP 6.6.1, with our DFT code for the band gap and the permittivities, and pydefect 0.10.1 for the correction", "known_error": "Four deep acceptors' levels were 0.4 to 1.2 eV deeper than measured."}, "notes": ["Charges from +3 to −1 were calculated, in a supercell of 72 atoms whose images lie 9.5 Å apart. There, at one mean-value k-point, away from Γ, VASP relaxed 16 defect structures with PBEsol, and then, with r²SCAN, the best at each charge that the defect held. A relaxation stops, often at its first step in the second functional, once it is predicted to gain under 4 meV more in the first or 8 meV in the second, and that gain is counted. One that runs out of steps may have up to 50 meV left. The size correction (after Kumagai and Oba) uses a static permittivity of 16 to 51 by axis.", "VASP then ran DD-RSH-CAM on six of the defect's structures and on the perfect cell, with the atoms held. Those are the states that were stable in r²SCAN or might become so, and the hybrid hasn't tested any other charge. The valence-band top is the perfect cell's highest level, moved by r²SCAN's step from its k-point to the true top, and the gap of 5.6 eV is DD-RSH-CAM's by our DFT code. DD-RSH-CAM's share of exact exchange falls from 100% at short range to 21% at long range, which is the inverse of the crystal's electronic permittivity, and is half way between at 0.3 Å. Where a band edge is made of d levels whose shell isn't full, DD-RSH-CAM's gap can be far too wide: by 1 to 3 eV in the monoxides from MnO to NiO (Liu et al., 2020, J. Phys.: Condens. Matter 32, 015502). In our tests it is 0.7 eV too wide in TiO₂, whose shell is empty, and in LiCoO₂, whose cobalt has no moment, it is 6.5 eV where HSE06 gives 4.2.", "The remaining notes are on the crystal's structure and ground state.", "In a wide-gap oxide of Ti, V, Nb, Ta, Mo or W, the gap in r²SCAN is typically 0 to 15% below the measured edge of absorption, by our tests."], "caution": "Some of these results are doubtful; see the notes after them.", "values": {"host_band_gap_eV": 5.62, "stable_charges": null, "transition_levels": [{"charges": "+3/+2", "above_valence_band_eV": 1.68, "below_conduction_band_eV": 3.94}, {"charges": "+2/0", "above_valence_band_eV": null, "below_conduction_band_eV": null}, {"charges": "0/-1", "above_valence_band_eV": 2.14, "below_conduction_band_eV": 3.48}]}, "structure": {"cell": {"a": 7.717, "b": 5.601, "c": 11.046, "beta": 90.32}, "sites": [["Sr", "4e", 0.2499, 0.0352, 0.0391], ["Nb", "4e", 0.0122, 0.5258, 0.144], ["Nb", "4e", 0.4765, 0.0336, 0.3573], ["O", "4e", 0.0336, 0.7187, 0.9743], ["O", "4e", 0.0483, 0.6373, 0.712], ["O", "4e", 0.2486, 0.1408, 0.3711], ["O", "4e", 0.2508, 0.0328, 0.6462], ["O", "4e", 0.4491, 0.6421, 0.7129], ["O", "4e", 0.4668, 0.7195, 0.9743]], "relaxed_in": "r²SCAN", "starting_structure": "a measured one from the Crystallography Open Database"}, "ground_state": {"method": "r²SCAN", "program": "our DFT code", "energy_above_hull_meV_per_atom": 0, "magnetic_order": "none"}, "notes_on_the_results": {"notes": ["The study in r²SCAN has these doubts. The closed shell at a charge of +1 came out unstable beside a stable open one, from whose structure it wasn't started. So a lower form or spin of it may have been missed, and its energy and levels aren't settled. The hybrid ran only on its structures, so a level beside a charge of +1 isn't settled here either.", "As the Fermi level rises through the gap, the defect's charge seems to go from +3 to +2, then 0, then −1. (+3/+2) lies 1.68 eV above the valence-band top and 3.94 eV below the conduction-band bottom. (+2/0) isn't settled, and came out 2.12 eV above the valence-band top and 3.49 eV below the conduction-band bottom. It takes more than one electron at once (negative U), and there the charge +1 lies 0.58 eV higher. (0/−1) lies 2.14 eV above the valence-band top and 3.48 eV below the conduction-band bottom.", "Counting from the valence-band top, the study from r²SCAN's energies, in HSE06's gap of 4.5 eV, has (+3/+2) at 1.08 eV; (+2/−1) at 1.17 eV. That puts (+3/+2) 3.45 eV and (+2/−1) 3.37 eV below HSE06's conduction-band bottom. Not all of that study's levels are settled.", "At a charge of −1, it has 3 O at 2.07 to 2.39 Å, where Sr had 8 O at 2.54 to 2.69 Å (of which 5 O are now 2.94 to 3.52 Å away), and lies 0.8 Å off the site. At a charge of 0, with one unpaired electron and 74% of the atoms' spin on one O, it has 3 O at 1.97 to 2.43 Å, where Sr had 8 O at 2.54 to 2.69 Å (of which 5 O are now 2.98 to 3.57 Å away), and lies 0.9 Å off the site. At a charge of +2, with one unpaired electron and 76% of the atoms' spin on one O, it has 5 O at 2.04 to 2.69 Å, where Sr had 8 O at 2.54 to 2.69 Å (of which 3 O are now 2.83 to 3.13 Å away), and lies 0.8 Å off the site, and one O atom has moved 1.9 Å towards the defect's site. At a charge of +3, it has 6 O at 1.99 to 2.85 Å, where Sr had 8 O at 2.54 to 2.69 Å (of which 2 O are now 3.01 to 3.23 Å away), and lies 0.8 Å off the site, and one O atom has moved 2.1 Å off its site.", "At a charge of +3, DD-RSH-CAM leaves a force of 2.1 eV/Å, net of any in the perfect cell, on an atom, so that state might gain up to some tenths of an eV by relaxing.", "Places off the site weren't searched at a charge of −1, and so small an ion may lie lower at one. This Li has no valence electron left to give once the defect's charge is −1, so at +3 the further holes are on the host's atoms, some of which may have formed a new bond. Only the nearest neighbours are listed, so longer bonds may be left out."]}, "run_times": {"this_property": ["Our DFT code, r²SCAN DFPT permittivity and Born charges with their ground state (36 atoms, 24 k-points, further k-points of its own for the field's response): 39 s on 16 vCPUs (AMD EPYC).", "Our DFT code, RPA@r²SCAN dielectric matrix at one q-point with its ground state (36 atoms, 2 k-points, 1,992 empty bands, 150 eV screening cutoff): 88 s on 16 vCPUs (AMD EPYC).", "Our DFT code, DD-RSH-CAM single point (36 atoms, 18 k-points): 3.2 min on 16 vCPUs (AMD EPYC).", "Our DFT code, r²SCAN single point, 2 runs (36 atoms): 22 s (24 k-points) and 54 s (90 k-points) on 4 vCPUs (Intel Xeon 6975P-C).", "Our DFT code, HSE06 single point (36 atoms, 18 k-points): 1.7 min on 16 vCPUs (AMD EPYC 9R45).", "Our DFT code, r²SCAN single point with band energies (36 atoms, 48 k-points, bands at 4 k-points): 35 s on 4 vCPUs (Intel Xeon 6975P-C).", "Our DFT code, r²SCAN DFPT Γ-point phonons, permittivity and Born charges with their ground state (36 atoms, 24 k-points, further k-points of its own for the field's response): 7 s on one H100 GPU.", "pydefect, finite-size charge corrections, 30 runs: 2 to 3 s each on 4 vCPUs, summing to 70 s.", "Its runs, timed or not, include those on the perfect crystal, and the semilocal search for the defect's structures."]}}